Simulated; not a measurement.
{"formula": "Hf3Pd4Sb4", "space_group": "I-42m", "property": "Mössbauer parameters", "of": {"nucleus": "121Sb"}, "method": {"name": "r²SCAN", "program": "dft", "known_error": "In our tests its isomer shifts missed 16 measured ones by 0.5 mm/s on average, and its quadrupole couplings missed 83 measured ones of various elements, three of them Sb's, by 10% in the median."}, "notes": ["The parameters are for atoms at rest. Velocities are for the γ ray of 37.13 keV. The coupling is eQVzz, for the ground level's tabulated quadrupole moment Q of −543 mb (Stone, IAEA, INDC(NDS)-0833, 2021). A site's number counts its element's sites in the structure's order.", "The isomer shift is against InSb, from the density at the nucleus by a straight line that is fitted to the measured shifts of 16 sites. In our tests that line put InSb itself at +0.47 mm/s, and not at zero. How well it ranks similar crystals hasn't been tested.", "Spin–orbit coupling is left out, which can move the gradients at and beside Hf and Sb. In our tests it moved some heavy elements' by next to nothing, and Bi's in Bi₂Se₃ by over half."], "caution": "The crystal's structure or ground state is in some doubt; see the notes after the results.", "structure": {"cell": {"a": 6.326, "c": 12.442}, "sites": [["Hf", "2a", 0, 0, 0], ["Hf", "4d", 0, 0.5, 0.25], ["Pd", "8i", 0.2393, 0.2393, 0.1292], ["Sb", "4c", 0, 0.5, 0], ["Sb", "4e", 0, 0, 0.2608]], "relaxed_in": "r²SCAN", "starting_structure": "a calculated one from the Open Quantum Materials Database"}, "values": {"sites": {"Sb1": {"isomer_shift_mm_per_s": 1.83, "quadrupole_coupling_mm_per_s": 0.78, "Vzz_1e21_V_per_m2": -1.79, "asymmetry": 0.79, "Vzz_axis": "along c"}, "Sb2": {"isomer_shift_mm_per_s": 1.88, "quadrupole_coupling_mm_per_s": 3.34, "Vzz_1e21_V_per_m2": -7.61, "asymmetry": 0.38, "Vzz_axis": "at right angles to c"}}, "mean_isomer_shift_mm_per_s": 1.86}, "ground_state": {"method": "r²SCAN", "program": "dft", "energy_above_hull_meV_per_atom": 0, "magnetic_order": "none"}, "notes_on_the_results": {"notes": ["By Löwdin's projections, Sb1's valence shell holds 1.56 s and 3.78 p electrons, of which the p orbital along the axis of Vzz holds 1.27 electrons, and the two across it 1.26 each on average; Sb2's valence shell holds 1.54 s and 3.69 p electrons, of which the p orbital along the axis of Vzz holds 1.28 electrons, and the two across it 1.20 each on average. These counts move charge from anions to cations, so they compare only between sites with like neighbours, and to about 0.03 electron. In our tests an imbalance of under 0.2 electron followed the gradient poorly. In a few test crystals an s electron was worth about −19 mm/s of shift, and a p electron +1.", "The remaining notes are on the crystal's structure and ground state.", "Without spin–orbit coupling, a narrow gap in r²SCAN of a compound of Sb, Te, Hg or Tl can be too wide as well as too narrow."]}, "run_times": {"this_property": ["r²SCAN single point with electric field gradients (11 atoms, 147 k-points): 28 s on 4 vCPUs (AMD EPYC).", "r²SCAN single point (11 atoms, 147 k-points): 31 s on 4 vCPUs (AMD EPYC).", "Together these used 3.9 vCPU-minutes."]}}